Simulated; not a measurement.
{"formula": "Tb2CuGe4O12", "space_group": "P-1", "property": "lattice thermal conductivity", "of": {"temperature_K": 600}, "method": {"name": "the phonons' Boltzmann equation with three-phonon, four-phonon and isotope scattering but none by spins, and wave-like tunnelling between branches, on forces from r²SCAN", "program": "Our DFT code, phono3py 4.13 and FourPhonon 1.3, with our own scripts for the force constants", "known_error": "In our test of r²SCAN near 300 K on 7 crystals with such strongly damped phonons, it was typically a factor of 1.4 from the measured value, and mostly too low. None of those was a metal or a magnet, or held hydrogen."}, "notes": ["The conductivity is a mean over directions, for the perfect lattice as it is at 0 K, whether or not that survives to this temperature.", "The force constants were fitted to the forces in 70 randomly displaced supercells, with Born charges found by perturbation theory in our DFT code with PBEsol+U, on the crystal as relaxed in that, with a U of 7 eV on Cu.", "The forces are those of the antiferromagnetic state that was calculated, at 0 K. Heat that the spins carry is left out, and so is their scattering of phonons. That scattering would lower the lattice's part, above all where the spins are disordered. In our test at 300 K, MnF₂, MnO and MnTe, and NiO and Fe₂O₃ with a U, came out at 0.7 to 1.4 times their measured conductivities, but Cr₂O₃ at 3.4 times.", "The strongest bonds set the cubic forces' share, which says little of a loosely held atom.", "The carriers' medians are weighted by the heat that each mode carries, and that of the free path needn't be the product of the other two. These medians follow whichever modes still carry the heat, so more scattering can raise them.", "Branches are counted from the lowest at each wavevector.", "The phonons' mesh has 315 wavevectors, and a listed mode's share of the heat is that of all its equivalent wavevectors together. The modes nearest Γ also stand for the longer waves that the mesh misses, so their shares, and those of the lowest frequencies, depend on the mesh. The four-phonon rates are sampled at random, so the lifetime and share of a mode that is scattered mostly that way can be far off.", "Tunnelling between branches is in the conductivity, and is left out of the shares of the heat and of the medians.", "The 4f levels of Tb, which scatter phonons and hold heat in a real crystal, are left out.", "An element's sites are numbered in the order in which the structure lists them.", "The heat capacity and the diffusivity too are the vibrations' alone.", "Wavevectors q are in the reciprocal axes of the conventional cell.", "Our tests of these vibrations against measurement had no crystal with a partly filled 4f shell in the core.", "The remaining notes are on the crystal's structure and ground state.", "Tb is calculated as trivalent, with its 4f electrons held in the core, so their moment and levels are left out. Its PAW file is pslibrary's, regenerated with an added f projector that was set by agreement with VASP.", "Tb's filled 4f level can really lie above the anions' bands, and narrow the gap greatly.", "r²SCAN can choose the wrong magnetic order, or give one to a crystal that really has none."], "caution": "Some of these results are doubtful; see the notes after them.", "values": {"conductivity_W_per_m_K": 2.1, "conductivity_by_axis_W_per_m_K": {"a": 2.0, "b": 2.2, "c": 2.0}, "principal_conductivities_W_per_m_K": [1.8, 2.2, 2.5], "isotopically_pure_conductivity_W_per_m_K": 2.2, "conductivity_in_100_nm_grains_W_per_m_K": 1.8, "conductivity_by_axis_within_one_100_nm_grain_W_per_m_K": {"a": 1.7, "b": 1.9, "c": 1.8}, "frequency_below_which_heat_is_carried_in_100_nm_grains_cm-1": {"50%": 57, "90%": 256}, "percent_of_heat_by_the_lowest_three_branches_in_100_nm_grains": 66, "lattice_thermal_diffusivity_mm2_per_s": 0.76, "isochoric_heat_capacity_MJ_per_m3_K": 2.84, "heat_carriers": {"median_free_path_nm": 13, "median_speed_km_per_s": 2.6, "median_lifetime_ps": 4.5, "percent_of_heat_capacity_that_carries_half_the_heat": 0.64}, "frequency_below_which_heat_is_carried_cm-1": {"50%": 50, "90%": 223}, "percent_of_heat_by_frequency_cm-1": {"0 to 50": 50, "50 to 100": 27, "100 to 150": 8, "150 to 200": 4, "200 to 250": 3, "250 to 300": 3, "300 to 350": 1, "over 350": 5}, "percent_of_heat_by_branch": {"1": 25, "2": 30, "3": 18, "4": 2, "5": 2, "6": 2, "7 to 57": 22}, "modes_that_carry_the_most_heat": [{"branch": 3, "at": "q = (0, 1/7, 0)", "equivalent_wavevectors": 2, "frequency_cm-1": 44, "speed_km_per_s": 5.9, "lifetime_ps": 11, "percent_of_heat": 4.0}, {"branch": 3, "at": "q = (1/9, 0, 0)", "equivalent_wavevectors": 2, "frequency_cm-1": 39, "speed_km_per_s": 5.0, "lifetime_ps": 11, "percent_of_heat": 3.2}, {"branch": 2, "at": "q = (0, 0, 1/5)", "equivalent_wavevectors": 2, "frequency_cm-1": 30, "speed_km_per_s": 3.1, "lifetime_ps": 23, "percent_of_heat": 2.9}, {"branch": 2, "at": "q = (1/9, 0, 0)", "equivalent_wavevectors": 2, "frequency_cm-1": 25, "speed_km_per_s": 3.2, "lifetime_ps": 22, "percent_of_heat": 2.6}, {"branch": 2, "at": "q = (0, 1/7, 0)", "equivalent_wavevectors": 2, "frequency_cm-1": 25, "speed_km_per_s": 3.4, "lifetime_ps": 20, "percent_of_heat": 2.4}, {"branch": 3, "at": "q = (0, 1/7, 1/5)", "equivalent_wavevectors": 2, "frequency_cm-1": 45, "speed_km_per_s": 5.1, "lifetime_ps": 6.4, "percent_of_heat": 2.1}, {"branch": 2, "at": "q = (0, 1/7, 1/5)", "equivalent_wavevectors": 2, "frequency_cm-1": 30, "speed_km_per_s": 3.3, "lifetime_ps": 15, "percent_of_heat": 2.1}, {"branch": 1, "at": "q = (1/9, 1/7, 0)", "equivalent_wavevectors": 2, "frequency_cm-1": 25, "speed_km_per_s": 2.6, "lifetime_ps": 28, "percent_of_heat": 2.0}], "heat_capacity_weighted_anharmonic_linewidth_percent_of_frequency": 4.7, "cubic_forces_at_classical_thermal_displacements_percent_of_harmonic": 21, "four_phonon_percent_of_heat_carrying_phonons_scattering": 24, "tunnelling_percent_of_conductivity": 26}, "structure": {"cell": {"a": 4.919, "b": 7.232, "c": 7.943, "alpha": 66.4, "beta": 87.1, "gamma": 77.28}, "sites": [["Tb", "2i", 0.0481, 0.7685, 0.4533], ["Cu", "1a", 0, 0, 0], ["Ge", "2i", 0.4208, 0.3829, 0.7961], ["Ge", "2i", 0.4608, 0.1677, 0.2218], ["O", "2i", 0.2192, 0.4214, 0.608], ["O", "2i", 0.2293, 0.0653, 0.3875], ["O", "2i", 0.2474, 1.0058, 0.7985], ["O", "2i", 0.2522, 0.7736, 0.1905], ["O", "2i", 0.2659, 0.3053, 0.0103], ["O", "2i", 0.4157, 0.6546, 0.7148]], "relaxed_in": "r²SCAN", "starting_structure": "a measured one from the Crystallography Open Database"}, "ground_state": {"method": "r²SCAN", "program": "our DFT code", "energy_above_hull_meV_per_atom": 21, "magnetic_order_without_4f_moments": "antiferromagnetic", "kind_of_order_is_decided_in_this_method": false}, "notes_on_the_results": {"notes": ["The direction of the lowest principal value lies 43° from a.", "The conductivity would be 27% higher without four-phonon scattering, and unchanged in the relaxation-time approximation.", "Our own correction for the longest sound waves, which phono3py's mesh samples poorly, gives 12% of the conductivity.", "The grains' walls are taken to scatter every phonon. The conductivity in grains includes 0.57 W/(m K) of tunnelling, which was calculated again with the walls' scattering added to the modes' widths. The values by axis within one grain include tunnelling.", "Tunnelling isn't calculated again for the mean values without four-phonon scattering and with one isotope of each element, but is held at 0.57 W/(m K).", "By the fitted force constants, the lowest optical mode at Γ is 75 cm⁻¹, with 45% of its kinetic energy on Tb, 33% on Ge (21% on Ge1 and 12% on Ge2) and 22% on O; and the lowest mode of the waves that double the cell, at q = (0, 1/2, 0), is 41 cm⁻¹, with 43% of its kinetic energy on Tb, 27% on Ge (15% on Ge2 and 13% on Ge1) and 19% on O. A mode can be low because its atoms are heavy, so these shares needn't show which atom is held most loosely.", "At 600 K its phonons are strongly damped. Heat then also shifts their frequencies, which is left out, and can change the value by a third or more.", "A separate calculation of its harmonic spectrum, by frozen waves, found no imaginary mode at its own wavevectors.", "The remaining notes are on the crystal's structure and ground state.", "The magnetic order is undecided, since the lowest states are too close to rank with confidence.", "The gap depends on the order: in r²SCAN and on the same k-points, another state, with a net moment of 1.0 μB per formula unit, has a gap that is 0.10 eV narrower.", "Without a U, the gap in r²SCAN of a compound with moments on an open d shell can be several times too narrow."]}, "run_times": {"this_property": ["Drawing of randomly displaced supercells: 5 s on 4 vCPUs (AMD EPYC).", "Our DFT code, r²SCAN single point, 74 runs (spin-polarised): from 15 s (114 atoms, 2 k-points) to 2.9 min (190 atoms, 6 k-points) on 16 vCPUs (AMD EPYC), summing to 66 min.", "Our DFT code, PBEsol+U single point, 3 runs (38 atoms, spin-polarised): from 26 s (24 k-points) to 89 s (80 k-points) on 16 vCPUs (AMD EPYC), summing to 2.5 min.", "Our DFT code, PBEsol+U search for the lowest filling of the orbitals (38 atoms, 8 k-points, spin-polarised, light settings): 52 s on 4 vCPUs (AMD EPYC).", "Our DFT code, PBEsol+U relaxation (38 atoms, 24 k-points, spin-polarised, 8 steps): 2.3 min on 16 vCPUs (AMD EPYC).", "Our DFT code, PBEsol+U single point with band energies, 3 runs (38 atoms, 80 k-points, spin-polarised): from 84 s (bands at 15 k-points) to 2.1 min (bands at 106 k-points) on 16 vCPUs (AMD EPYC), summing to 5.2 min.", "Our DFT code, PBEsol+U DFPT permittivity and Born charges with their ground state (38 atoms, 40 k-points, 48-point k-mesh for the field's response in a reduced basis, spin-polarised): 11 min on 32 vCPUs (AMD EPYC).", "phono3py and FourPhonon, phonon Boltzmann transport with three-phonon scattering and randomly sampled four-phonon processes, after a fit of force constants to given forces (19 atoms, 315 three-phonon q-points): 14 min on 16 vCPUs (AMD EPYC).", "Together these used 30 vCPU-hours."]}}